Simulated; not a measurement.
{"formula": "Ba3GeO", "space_group": "Pnma", "property": "refractive index and optical absorption", "method": {"name": "r²SCAN+rVV10 by independent particles, moved to HSE06's gap, without excitons, local fields, phonons or spin–orbit coupling", "program": "dft", "known_error": "In our tests on 54 crystals with direct gaps over 1.2 eV, it missed the refractive index measured below the gap by 3% on average, while Abbe numbers were about a quarter too high, and absorption near the edge was often only half the measured."}, "caution": "The crystal's structure or ground state is in some doubt; see the notes after the results.", "structure": {"cell": {"a": 7.582, "b": 10.701, "c": 7.513}, "sites": [["Ba", "4c", 0.0147, 0.25, 0.0733], ["Ba", "8d", 0.2171, 0.0381, 0.7162], ["Ge", "4c", 0.4706, 0.25, 0.9903], ["O", "4a", 0, 0, 0]], "relaxed_in": "r²SCAN+rVV10", "starting_structure": "a calculated one from the Materials Project"}, "values": {"refractive_index_at_long_wavelengths": 3.73, "electronic_permittivity": 13.9, "refractive_index_at_589_nm": 3.17, "refractive_index_at_589_nm_by_polarisation": {"along a": 3.12, "along b": 3.19, "along c": 3.21}, "birefringence_at_long_wavelengths": 0.024, "birefringence_at_589_nm": 0.092, "abbe_number": null, "onset_of_direct_absorption_at_1_per_μm_eV": 0.65, "onset_above_band_gap_eV": 0.06, "onset_of_direct_absorption_at_10_per_μm_eV": 1.18, "direct_absorption_at_589_nm_per_μm": 49, "efficiency_of_an_ideal_solar_cell_0.5_μm_thick_by_direct_absorption_percent": 17.9}, "measured": ["The measured optical gap is 0.58 eV, at an unstated temperature, by diffuse reflectance, on a polycrystal, taken here to be of the form with space group Pnma (He et al., Advanced Science, 2023).", "A measured optical gap includes the effect of vibrations, which usually narrow it, by as much as 1 eV in the widest gaps. The exciton's binding lowers it too, and only some calculations include that. It can lie above a calculated one where the gap is indirect or forbidden, or where it is read from a Tauc plot, which depends on the kind of transition that is assumed."], "ground_state": {"method": "r²SCAN+rVV10", "program": "dft", "energy_above_hull_meV_per_atom": 0, "magnetic_order": "none"}, "notes_on_the_results": {"notes": ["Every transition is moved up by 0.14 eV, which makes the least direct gap 0.59 eV, as in HSE06. That is also its band gap.", "The transition across r²SCAN+rVV10's least direct gap, at Γ, is weak: its Kane energy 2|p|²/m is 0.21 eV, as a mean over polarisations (0.00 along a, 0.00 along b and 0.62 along c). That is summed over the 2 transitions within about 0.03 eV of the lowest. The first transition at that point whose mean Kane energy is 1 eV or more lies 0.05 eV higher.", "The polarisations' onsets lie close together: their spread, from where one reaches 1 per μm to where all do, is 0.05 eV.", "Up to 8 eV, the mean ε₂, smoothed, has a peak of 16 at 1.9 eV.", "Light of 589 nm lies above the direct gap, so the index there is the real part of a complex one, which we haven't tested and which can change fast with the wavelength. The mean index doesn't rise from 656 nm to 486, where it is 3.77 and 2.76, so it has no Abbe number.", "Sunlight (AM1.5G) offers 62.9 mA/cm² above the band gap of 0.59 eV, of which a film 500 nm thick on a mirror, with no reflection at its front, absorbs 60.8. With only the radiative loss of a perfect absorber with that gap, a film's efficiency would be 17.9%.", "The onsets share the error of HSE06's gap. In our tests on 27 semiconductors to which it gave under 1 eV, HSE06 missed the measured gap by 0.2 eV on average.", "The remaining notes are on the crystal's structure and ground state.", "In r²SCAN+rVV10, a gap as narrow as this crystal's is often half the real one, or less."]}, "run_times": {"this_property": ["HSE06 single point with band energies (20 atoms, 24 k-points, bands at 1 k-point): 2.2 min on 32 vCPUs (AMD EPYC).", "r²SCAN+rVV10 single point with independent-particle optics, 2 runs (20 atoms, 72 k-points): 25 s (1 k-point for the optics, 87 empty bands) and 15 min (167 empty bands) on 16 vCPUs (AMD EPYC).", "Together these used 5.2 vCPU-hours."]}}